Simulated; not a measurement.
{"formula": "Ba2Ag2Au15", "space_group": "R-3m", "property": "Mössbauer parameters", "of": {"nucleus": "197Au"}, "method": {"name": "r²SCAN", "program": "dft", "known_error": "Those of linear gold(I) were 11 to 38% too small, and those of square-planar gold(III) up to 1.9 mm/s off, most of all where the measured one is near zero."}, "notes": ["Spin–orbit coupling is left out, which can move the gradients at and beside Au. In our tests it moved some heavy elements' by next to nothing, and Bi's in Bi₂Se₃ by over half."], "values": {"sites": {"Au1": {"isomer_shift_mm_per_s": null, "quadrupole_splitting_mm_per_s": 1.95, "Vzz_1e21_V_per_m2": 18.0, "asymmetry": 0.37, "Vzz_axis": "at 80° to its shortest bond (to Au)"}, "Au2": {"isomer_shift_mm_per_s": null, "quadrupole_splitting_mm_per_s": -1.99, "Vzz_1e21_V_per_m2": -18.7, "asymmetry": 0.03, "Vzz_axis": "at 19° to its shortest bond (to Au)"}, "Au3": {"isomer_shift_mm_per_s": null, "quadrupole_splitting_mm_per_s": -2.5, "Vzz_1e21_V_per_m2": -22.0, "asymmetry": 0.66, "Vzz_axis": "at right angles to c"}}}, "structure": {"cell": {"a": 9.728, "c": 14.207}, "sites": [["Ba", "6c", 0, 0, 0.3413], ["Ag", "6c", 0, 0, 0.0966], ["Au", "9d", 0.5, 0, 0.5], ["Au", "18f", 0.2989, 0, 0], ["Au", "18h", 0.1662, 0.8338, 0.487]], "relaxed_in": "r²SCAN", "starting_structure": "a calculated one from the Alexandria database"}, "ground_state": {"method": "r²SCAN", "program": "dft", "energy_above_hull_meV_per_atom": 6, "magnetic_order": "none"}, "notes_on_the_results": {"notes": ["The parameters are for atoms at rest. Velocities are for the γ ray of 77.3 keV. The splitting has the sign of eQVzz, for the ground level's tabulated quadrupole moment Q of +547 mb (Stone, IAEA, INDC(NDS)-0833, 2021). A site's number counts its element's sites in the structure's order.", "At Au1 the isomer shift comes out as +0.72 mm/s.", "At Au2 the isomer shift comes out as +1.24 mm/s.", "At Au3 the isomer shift comes out as +1.06 mm/s.", "By Löwdin's projections in the DFT code, Au1's d orbitals hold 9.73 electrons, and dxy + dx²−y² − (dxz + dyz)/2 − dz² is −0.03, with z along the axis of Vzz; Au2's d orbitals hold 9.77 electrons, and dxy + dx²−y² − (dxz + dyz)/2 − dz² is +0.03, with z along the axis of Vzz; Au3's d orbitals hold 9.74 electrons, and dxy + dx²−y² − (dxz + dyz)/2 − dz² is +0.03, with z along the axis of Vzz. These counts move charge from anions to cations, so they compare only between sites with like neighbours, and to about 0.03 electron. A positive imbalance makes Vzz more positive, but uneven p orbitals, which aren't counted, often outweigh it.", "The isomer shift is against a source in Pt, from the density at the nucleus by a straight line that is fitted to the measured shifts of 12 sites. It misses those by nearly a fifth of their range, so the shift isn't given as a value."]}, "run_times": {"this_property": ["r²SCAN single point with electric field gradients (19 atoms, 9×9×9 k-mesh): 39 s on 16 vCPUs (Intel Xeon).", "r²SCAN single point with electric field gradients on a coarser k-mesh as a check (19 atoms, 256 k-points): 1.9 min on 4 vCPUs (Intel Xeon).", "r²SCAN single point (19 atoms, 256 k-points): 26 s on 16 vCPUs (Intel Xeon).", "Together these used 25 vCPU-minutes."]}}